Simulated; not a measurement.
{"reaction": "Ge(OtBu)4 + HF → GeF(OtBu)3 + tBuOH", "what": "Exchange of OtBu in tetrakis(tert-butoxy)germane with HF, in the gas", "ligands": {"OtBu": "tert-butoxo"}, "about": "Each species is calculated as one uncharged molecule in vacuum, in its lowest form found, whatever its form in a real solid, liquid or vapour. Molecules are chosen to fill series, and some have never been made.", "series": ["Exchange of OtBu in M(OtBu)4 with HF, in the gas", "Exchange of X in GeX4 with HF, in the gas", "Exchange of OtBu in Ge(OtBu)4 with a co-reactant, in the gas"], "method": {"program": "The DFT code, in Gaussian basis sets, with all electrons and scalar relativity (X2C).", "structures": "Shapes, conformers and spins were searched with the learned potential OrbMol-v2. The lowest few of each spin were then relaxed in PBE0-D3(BJ), which also gave the harmonic vibrations. That used x2c-TZVPPall on C and H, and the energies' basis on other atoms.", "energies": "Single points on those structures, each with a search for lower electronic states, in x2c-TZVPPall (quadruple zeta from K on) with added diffuse functions, and with no counterpoise correction. Open shells are unrestricted, and so is a singlet where that lowers it. Each species has the spin that is lowest in ωB97M-V, which is the main method. ωB97M(2) is a double hybrid.", "thermal_terms": "An ideal gas at 1 bar, of rigid rotors with PBE0-D3(BJ)'s unscaled harmonic vibrations. The entropy of modes under about 100 cm⁻¹ is damped by Grimme's formula. Only one conformer counts, so entropies and free energies of floppy molecules are rough. All the methods share these terms, and the spin–orbit shift.", "charges_and_bond_orders": "Intrinsic charges and spin populations come from the DFT code's own form of intrinsic atomic orbitals, and bond orders are Wiberg–Mayer indices in similar orbitals.", "spin_orbit_coupling": "Only degenerate radicals' first-order lowering is counted, from their PBE0 orbitals, or for a free atom from the DFT code's built-in PBE atom."}, "check_against_measurements": "This reaction counts as unchecked, as the check had too few cases like it. On 30 measured exchange enthalpies (nearly all the mean, per ligand, of replacing all of a centre's halides, methyls or hydrides with HF or water), ωB97M-V is off by a mean of 5 kJ/mol (11%), and passes the marks that were set beforehand.", "check_of_the_search": "Of 139 random reactions that were searched again, with 2.5 times the effort and other random starts, 0 of 263 species and 2 of 32 saddles came out over 4 kJ/mol lower. The largest fall in a barrier was 41 kJ/mol (13%). The reaction enthalpies moved by a mean of 0.1 kJ/mol (0.04%). That leaves out 1 whose repeat hadn't ended.", "products_less_reactants": {"enthalpy_at_298_K_kJ_per_mol": {"ωB97M-V": -18.4, "PBE0-D3(BJ)": -21.1, "r²SCAN-D4": -27.3, "ωB97M(2)": -19.3}, "agreement": "The 4 values agree on its sign. They span 9 kJ/mol, or 49% of ωB97M-V's.", "its_parts_kJ_per_mol": {"ωB97M-V electronic energy": -21.1, "spin–orbit shift": 0.0, "PBE0-D3(BJ) zero-point energy": 6.6, "heating to 298 K": -3.9}, "PBE0-D3(BJ)_entropy_at_298_K_J_per_mol_K": 66, "ωB97M-V_Gibbs_energy_at_1_bar_kJ_per_mol": {"298 K": -38, "500 K": -53, "700 K": -68}, "D3(BJ)_dispersion's_part_of_PBE0's_value_kJ_per_mol": 26.2}, "barrier": {"path": "One step, in the reactant's spin, in which one molecule of the co-reactant binds to the centre, and passes a hydrogen to the leaving ligand's donor atom. No other mechanism was searched, and one may be faster. Any complex of the two reactants isn't calculated here. Where a Lewis acid meets a base such as NH3 or H2O, the barrier from their complex can be higher by 100 kJ/mol or more.", "search": "It's the lowest found in 48 tries with the learned potential OrbMol-v2, refined in PBE0-D3(BJ). Only the potential's own saddle, which lies close by, was followed downhill to both sides.", "check_against_measurements": "This kind of step is unchecked, as the check had no such case. A check on 9 measured activation energies (of β-hydride elimination from alkyls of B, Al and Ga, and of the decay of SiH4, Si2H6 and GeH4) missed its marks, as only 5 gave a saddle in PBE0. With ωB97M-V added for such saddles, 9 of the same cases give one, and ωB97M-V is off by a mean of 10 kJ/mol (6.3%), and most on Si2H6, whose saddle lies under its products. Its changes between like molecules are 83% off, and too few are clear for a verdict.", "from_the_separate_reactants_to_the_saddle_without_tunnelling": {"enthalpy_at_298_K_kJ_per_mol": {"ωB97M-V": 37.2, "PBE0-D3(BJ)": 37.9, "r²SCAN-D4": 24.3, "ωB97M(2)": 43.0}, "agreement": "The 4 values agree on its sign. They span 19 kJ/mol, or 50% of ωB97M-V's.", "its_parts_kJ_per_mol": {"ωB97M-V electronic energy": 38.0, "spin–orbit shift": 0.0, "PBE0-D3(BJ) zero-point energy": 5.4, "heating to 298 K": -6.2}, "PBE0-D3(BJ)_entropy_at_298_K_J_per_mol_K": -146, "ωB97M-V_Gibbs_energy_at_1_bar_kJ_per_mol": {"298 K": 81, "500 K": 111, "700 K": 140}, "D3(BJ)_dispersion's_part_of_PBE0's_value_kJ_per_mol": -8.5}, "saddle_in_PBE0-D3(BJ)": {"imaginary_wavenumber_cm⁻¹": 318, "breaking": [{"bond": "F–H", "length_Å": 1.268, "order": 0.27}, {"bond": "Ge–O", "length_Å": 1.915, "order": 0.51}], "forming": [{"bond": "O–H", "length_Å": 1.087, "order": 0.53}, {"bond": "Ge–F", "length_Å": 2.162, "order": 0.23}], "moving_hydrogen's_intrinsic_charge_e": 0.41, "centre's_intrinsic_charge_e": 1.61, "atoms_Å": "Ge 0.000 0.000 0.000; C 3.352 -1.511 0.738; C 1.998 -1.966 1.239; C 2.081 -2.488 2.661; C 1.363 -2.988 0.315; O 1.147 -0.779 1.321; H 3.782 -0.777 1.420; H 3.254 -1.061 -0.248; H 4.028 -2.366 0.679; H 1.097 -2.787 3.027; H 2.487 -1.725 3.327; H 2.735 -3.360 2.697; H 0.366 -3.261 0.665; H 1.282 -2.595 -0.698; H 1.976 -3.890 0.289; C -2.836 -2.305 0.216; C -2.602 -1.101 -0.682; C -3.256 0.149 -0.118; C -3.132 -1.382 -2.081; O -1.189 -0.922 -0.875; H -2.446 -2.115 1.214; H -2.340 -3.183 -0.202; H -3.904 -2.519 0.290; H -2.890 0.362 0.885; H -3.049 1.010 -0.756; H -4.338 0.009 -0.072; H -4.206 -1.576 -2.050; H -2.634 -2.254 -2.507; H -2.954 -0.528 -2.736; C 2.643 0.733 -2.956; C 1.256 0.240 -2.570; C 0.936 -1.053 -3.308; C 0.220 1.307 -2.894; O 1.333 -0.027 -1.169; H 3.394 -0.019 -2.706; H 2.699 0.933 -4.028; H 2.884 1.651 -2.417; H -0.038 -1.432 -2.999; H 0.924 -0.889 -4.388; H 1.693 -1.808 -3.086; H -0.783 0.970 -2.631; H 0.428 2.228 -2.349; H 0.233 1.527 -3.963; C 0.206 2.327 2.544; C 0.320 2.635 1.059; C -0.365 3.954 0.741; C 1.780 2.681 0.633; O -0.410 1.667 0.296; H 0.738 1.410 2.798; H -0.839 2.201 2.825; H 0.636 3.142 3.130; H -1.416 3.910 1.030; H -0.310 4.159 -0.329; H 0.112 4.775 1.279; H 2.278 1.729 0.822; H 1.864 2.902 -0.432; H 2.307 3.458 1.191; F -0.979 -0.511 1.858; H 0.239 -0.857 1.914"}}, "rates": {"method": "Transition-state theory for this one path, with no tunnelling or recrossing, for a free precursor molecule in 100 Pa of the co-reactant. It's capped where the step or its reverse would outrun the collisions of hard spheres 5 Å across. Where the two bind by over about 90 kJ/mol, most of the precursor can be held as their complex, and reacts more slowly than this. It's the forward rate alone, in the high-pressure limit, so a small molecule at a reactor's pressure can be far slower, and a surface far faster. The rates aren't checked against measurements, and an error of 10 kJ/mol changes one 8-fold at 300 °C. The methods share their entropies, whose error can be tenfold too, and isn't in the spread.", "200 °C": {"log10_of_the_rate_per_s": {"ωB97M-V": -1.8, "PBE0-D3(BJ)": -1.8, "r²SCAN-D4": -0.3, "ωB97M(2)": -2.4}, "spread_across_methods_in_powers_of_ten": 2.1, "in_ωB97M-V": {"set_by": "the saddle", "ΔH_kJ_per_mol": 36, "log10_of_the_prefactor_of_exp(−ΔH/RT)_per_s": 2.2}}, "300 °C": {"log10_of_the_rate_per_s": {"ωB97M-V": -1.0, "PBE0-D3(BJ)": -1.1, "r²SCAN-D4": 0.2, "ωB97M(2)": -1.5}, "spread_across_methods_in_powers_of_ten": 1.7, "in_ωB97M-V": {"set_by": "the saddle", "ΔH_kJ_per_mol": 35, "log10_of_the_prefactor_of_exp(−ΔH/RT)_per_s": 2.2}}, "400 °C": {"log10_of_the_rate_per_s": {"ωB97M-V": -0.4, "PBE0-D3(BJ)": -0.5, "r²SCAN-D4": 0.6, "ωB97M(2)": -0.9}, "spread_across_methods_in_powers_of_ten": 1.5, "in_ωB97M-V": {"set_by": "the saddle", "ΔH_kJ_per_mol": 35, "log10_of_the_prefactor_of_exp(−ΔH/RT)_per_s": 2.3}}}, "species": [{"species": "Ge(OtBu)4", "name": "tetrakis(tert-butoxy)germane", "formula": "C16H36GeO4", "spin": "singlet", "starts_relaxed": {"by the learned potential": 48, "by DFT, until clearly higher": 2}, "in_PBE0-D3(BJ)": {"bonds_to_the_centre": [{"ligand": "OtBu", "count": 4, "distances_Å": {"Ge–O": 1.751}, "bond_order": 0.79, "relaxed_force_constant_N_per_m": 396, "ligand's_intrinsic_charge_e": -0.4}], "angles_degrees": {"O–Ge–O": [107, 114]}, "centre's_charge_e": {"intrinsic": 1.6, "Bader": 2.5}, "dipole_moment_D": 0.01, "highest_filled_level_eV": -7.69, "orbital_gap_eV": 7.43, "zero_point_energy_kJ_per_mol": 1325.8, "entropy_at_298_K_J_per_mol_K": 731, "strongest_harmonic_infrared_bands_[cm⁻¹,km/mol]": [[992, 784], [1215, 502], [1391, 155], [3051, 208], [3136, 362]], "atoms_Å": "Ge 0.000 0.000 0.000; C 2.989 -1.471 1.115; C 1.565 -1.958 1.336; C 1.429 -2.614 2.700; C 1.153 -2.929 0.241; O 0.688 -0.824 1.383; H 3.273 -0.775 1.907; H 3.071 -0.961 0.155; H 3.689 -2.310 1.128; H 0.402 -2.947 2.860; H 1.686 -1.903 3.486; H 2.092 -3.477 2.781; H 0.118 -3.247 0.375; H 1.248 -2.472 -0.746; H 1.791 -3.814 0.263; C -2.636 -1.238 1.221; C -2.630 -1.036 -0.287; C -3.444 0.192 -0.668; C -3.168 -2.273 -0.986; O -1.294 -0.880 -0.785; H -2.255 -0.355 1.737; H -2.018 -2.093 1.498; H -3.654 -1.419 1.572; H -3.027 1.084 -0.200; H -3.431 0.327 -1.751; H -4.482 0.080 -0.348; H -4.204 -2.459 -0.700; H -2.570 -3.147 -0.722; H -3.124 -2.141 -2.068; C 2.467 1.138 -2.964; C 1.115 0.584 -2.547; C 0.763 -0.647 -3.368; C 0.041 1.652 -2.689; O 1.283 0.196 -1.176; H 3.242 0.384 -2.821; H 2.457 1.432 -4.015; H 2.722 2.011 -2.360; H -0.186 -1.067 -3.033; H 0.681 -0.393 -4.427; H 1.539 -1.406 -3.256; H -0.937 1.266 -2.395; H 0.272 2.518 -2.068; H -0.027 1.980 -3.728; C -0.305 1.940 2.917; C -0.047 2.416 1.495; C -0.726 3.753 1.246; C 1.446 2.525 1.226; O -0.676 1.507 0.580; H 0.146 0.960 3.075; H -1.378 1.865 3.097; H 0.117 2.641 3.640; H -1.802 3.662 1.400; H -0.552 4.081 0.220; H -0.340 4.514 1.926; H 1.947 1.571 1.403; H 1.632 2.826 0.195; H 1.894 3.267 1.889"}}, {"species": "HF", "name": "hydrogen fluoride", "formula": "HF", "smiles": "F", "spin": "singlet"}, {"species": "GeF(OtBu)3", "name": "tris(tert-butoxy)fluorogermane", "formula": "C12H27FGeO3", "spin": "singlet", "starts_relaxed": {"by the learned potential": 48, "by DFT, until clearly higher": 2}, "in_PBE0-D3(BJ)": {"bonds_to_the_centre": [{"ligand": "F", "count": 1, "distances_Å": {"Ge–F": 1.735}, "bond_order": 0.61, "relaxed_force_constant_N_per_m": 404, "ligand's_intrinsic_charge_e": -0.56}, {"ligand": "OtBu", "count": 3, "distances_Å": {"Ge–O": 1.735}, "bond_order": 0.83, "relaxed_force_constant_N_per_m": 429, "ligand's_intrinsic_charge_e": -0.38}], "angles_degrees": {"F–Ge–O": [108, 109], "O–Ge–O": [110, 111]}, "centre's_charge_e": {"intrinsic": 1.69, "Bader": 2.54}, "dipole_moment_D": 0.65, "highest_filled_level_eV": -7.97, "orbital_gap_eV": 7.66, "zero_point_energy_kJ_per_mol": 1000.9, "entropy_at_298_K_J_per_mol_K": 647, "strongest_harmonic_infrared_bands_[cm⁻¹,km/mol]": [[671, 87], [990, 685], [1211, 390], [1394, 133], [3139, 237]], "atoms_Å": "Ge 0.000 0.000 0.000; F 0.147 -1.521 -0.821; C -3.055 1.620 0.364; C -2.780 0.130 0.486; C -3.664 -0.498 1.550; C -2.974 -0.570 -0.850; O -1.437 -0.055 0.971; H -2.888 2.111 1.324; H -4.090 1.794 0.062; H -2.396 2.071 -0.378; H -4.718 -0.377 1.293; H -3.484 -0.022 2.515; H -3.447 -1.562 1.643; H -4.014 -0.485 -1.171; H -2.721 -1.628 -0.771; H -2.350 -0.117 -1.624; C 1.721 2.811 -1.080; C 0.980 1.805 -1.947; C 0.326 2.493 -3.133; C 1.911 0.700 -2.418; O -0.119 1.261 -1.190; H 1.035 3.586 -0.736; H 2.524 3.285 -1.647; H 2.154 2.318 -0.209; H -0.219 1.768 -3.739; H -0.376 3.253 -2.787; H 1.080 2.975 -3.758; H 1.361 -0.050 -2.986; H 2.397 0.210 -1.572; H 2.694 1.115 -3.055; C 2.962 -1.603 0.962; C 2.009 -0.794 1.827; C 0.959 -1.689 2.463; C 2.770 -0.026 2.893; O 1.395 0.223 1.011; H 3.701 -0.946 0.501; H 3.491 -2.344 1.564; H 2.418 -2.124 0.173; H 0.418 -2.262 1.705; H 0.239 -1.097 3.029; H 1.434 -2.402 3.139; H 3.309 -0.712 3.548; H 2.081 0.566 3.498; H 3.490 0.650 2.430"}}, {"species": "tBuOH", "name": "tert-butanol", "formula": "C4H10O", "smiles": "CC(C)(C)O", "spin": "singlet"}], "run_times": ["search over shapes, conformers and spins, with the learned potential OrbMol-v2, 4 runs (2 to 57 atoms): 10 to 823 s each on 4 vCPUs (AMD EPYC).", "PBE0-D3(BJ) relaxations and vibrations, in the DFT code (57 atoms): 730 s on 32 vCPUs (AMD EPYC).", "single points in four functionals, with PBE0's charges and bond orders, in the DFT code, 2 runs (57 to 59 atoms): 448 to 566 s each on 32 vCPUs (AMD EPYC, Intel Xeon).", "PBE0-D3(BJ) relaxations and vibrations, in the DFT code, 2 runs (2 to 15 atoms): 4 to 30 s each on 4 vCPUs (AMD EPYC).", "single points in four functionals, with PBE0's charges and bond orders, in the DFT code, 2 runs (2 to 15 atoms): 9 to 38 s each on 4 vCPUs (AMD EPYC).", "PBE0-D3(BJ) relaxations and vibrations, in the DFT code (44 atoms): 980 s on 16 vCPUs (AMD EPYC).", "single points in four functionals, with PBE0's charges and bond orders, in the DFT code (44 atoms): 487 s on 16 vCPUs (AMD EPYC).", "search for the saddle point, with the learned potential OrbMol-v2 (59 atoms): 3,852 s on 4 vCPUs (AMD EPYC).", "PBE0-D3(BJ) saddle search and vibrations, in the DFT code (59 atoms): 1,002 s on 32 vCPUs (Intel Xeon)."]}